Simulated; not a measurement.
{"formula": "Hf3Zr3FeAl2", "space_group": "P-62m", "property": "magnetic ordering temperature, exchange couplings and magnons", "method": {"name": "r²SCAN linear response, with a classical Monte Carlo", "program": "The DFT code and UppASD 6.0.2"}, "notes": ["The spins are turned slightly, with all the electrons free to relax, and the energy is mapped on E = −Σ J e·e over pairs of unit vectors, so a positive J favours parallel spins.", "The model leaves out anisotropy, which can hold a collinear order against a small gain.", "The Curie–Weiss temperature is much rougher than an ordering temperature, and can have the wrong sign where couplings compete.", "A coupling's neighbours are the number of such pairs that an atom of its first site has, on average.", "The values leave out spin–orbit coupling.", "The remaining notes are on the crystal's structure and ground state.", "r²SCAN puts the magnetic metals Cr, Fe and Co too low in energy beside many of their compounds, so one that has been made can seem unstable, most of all where that element is among its competing phases.", "r²SCAN can give a metal moments that are too large, or that the real one lacks, and can choose the wrong order."], "caution": "Some of these results are doubtful; see the notes after them.", "structure": {"cell": {"a": 7.917, "c": 3.288}, "sites": [["Hf", "3f", 0.3944, 0, 0], ["Zr", "3g", 0.7466, 0, 0.5], ["Fe", "1a", 0, 0, 0], ["Al", "2d", "1/3", "2/3", 0.5]], "relaxed_in": "r²SCAN", "starting_structure": "a calculated one from the Open Quantum Materials Database"}, "values": {"neel_temperature_K": null, "mean_field_temperature_K": null, "curie_weiss_temperature_K": 258, "model_keeps_the_order": false, "magnon_bandwidth_meV": null, "mean_spins_with_what_they_induce_μB": {"Fe": 0.76}, "chief_couplings": [{"pair": "Fe–Fe", "distance_Å": 3.29, "neighbours": 2, "spins": "parallel", "J_meV": 35.8}, {"pair": "Fe–Fe", "distance_Å": 8.57, "neighbours": 12, "spins": "67% opposed", "J_meV": -0.7}, {"pair": "Fe–Fe", "distance_Å": 10.29, "neighbours": 12, "spins": "67% opposed", "J_meV": -0.42}, {"pair": "Fe–Fe", "distance_Å": 13.15, "neighbours": 2, "spins": "parallel", "J_meV": 2.2}]}, "ground_state": {"method": "r²SCAN", "program": "dft", "energy_above_hull_meV_per_atom": 65, "magnetic_order": "antiferromagnetic"}, "notes_on_the_results": {"notes": ["In this calculation it is a metal. The moment on Zr (0.19 μB) counts as induced, and not as a spin. Induced moments are by Hirshfeld's partitioning.", "All of one atom's couplings add up to: Fe +87.9 meV. In such a sum each counts as positive where it favours this order. The model fades them out between 12 and 24 Å, and each sum is of the faded ones, though the chief couplings are given whole. Pairs that the crystal's symmetry relates have different couplings in this order, which no Heisenberg model on a rigid lattice would give. The couplings are therefore averaged, and then add up to: Fe +84.9 meV. In the model, parallel spins lie 9.1 meV per spin above this order, with the structure held.", "Cooled in UppASD, the model ends in a spiral or canted state, 1.5 meV per spin below this order. That gain is 3.3% of the cooled state's energy. In that state the Fe–Fe pairs at 8.57 Å that are parallel in this order have a mean cosine of −0.50, and the Fe–Fe pairs at 8.57 Å that are opposed in this order have a mean cosine of −0.50. That is for the averaged couplings. With those that were calculated, a small turn lowers this order's energy.", "In a classical Monte Carlo (UppASD) the cooled state orders at 140 K, against 340 K in mean field. Since that state isn't the collinear order that was calculated, neither of its temperatures is given as a value. Couplings from small turns may not hold so far from the calculated order, so they suggest only that turning some spins would lower it. Moments this small change their size as they turn, which the model leaves out, so the temperatures may be wrong by a factor of two or more.", "The response is on a k-mesh of 256 points, with a smearing of 0.1 eV.", "A metal's distant couplings converge slowly. In our test on 142 metals of up to 16 atoms, by the force theorem, a k-mesh 1.5 times as fine, with the couplings faded out by 36 Å, changed the mean-field temperature by a median 1%. It changed those stiffnesses and magnon speeds that we would give as values by a median 3%, and one in ten by over 14%, and it reversed the order's stability against small turns in 9 of the metals."]}, "run_times": {"this_property": ["r²SCAN single point (18 atoms, 42 k-points, spin-polarised, light settings): 27 s on 4 vCPUs (Intel Xeon).", "r²SCAN single point with exchange couplings (18 atoms, 256 k-points, spin-polarised): 13 min on 60 vCPUs (Intel Xeon).", "UppASD, classical Heisenberg Monte Carlo temperature scan with the model's ground state (2 spins and 326 couplings per cell, supercells of some thousands of spins): 6.2 min on 2 vCPUs (AMD EPYC).", "Together these used 13 vCPU-hours."]}}